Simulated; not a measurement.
{"material": "I4/mcm Fe₂B(001) on Pnma Ni₂Si(100)", "family": "joints between two conductors", "design": {"substrate": "Ni2Si", "film": "Fe2B", "fit": 1}, "method": "One abrupt interface between two stoichiometric slabs in vacuum, at 0 K, with the film strained to the substrate. Indices are on the axes of each space group's standard setting. Each crystal was relaxed beforehand in r²SCAN+rVV10 in VASP. The learned potential PET-MAD ranked its faces and endings, and with D3 chose the arrangement, and but for magnetic metals and some other magnets set the film's thinning and inner displacements and each slab's far face, which DFT holds as they are. r²SCAN+rVV10 in our DFT code (PAW, 480 eV, dipole correction) relaxed up to 6 Å on each side of the interface, and the same atoms of each slab alone, for up to three pairs of endings. The values are those of the pair with the highest work of separation less the cost of its two cuts, which is the potential's less what the bare slabs gain in DFT.", "check_against_measurements": {"summary": "The works were compared with published values for 30 pairs. The 6 pairs of solid elements, whose values rest on estimated surface energies, were 0.27 J/m² off (root mean square), but the 24 of a metal on a carbide, nitride or boride, mostly measured as liquid drops and then raised by 28% (the median by which the solid metals' calculated surface energies exceed their liquids' measured surface tensions), were 1.3 J/m² too high on average, and their differences hardly beat predicting none (1.15 against 1.26 J/m²). The work functions of 41 faces, nearly all of elements, were 0.31 eV off, and 0.11 eV too low on average. Works between other compounds, and the distance, are unchecked. About a fifth of the library was added after this comparison: most of its magnets, ordered alloys and semimetals, every crystal of over 24 atoms, and those with Pr, Nd or a noble gas.", "properties": {"work of separation": {"bar": "missed, with an error in a change of 1.18 J/m², against a bar of 0.45 and 1.44 for predicting no change", "least_change_taken_as_resolved": "1.45 J/m²"}, "contact potential": {"bar": "missed, with an error in a change of 0.41 eV, against a bar of 0.30 and 0.82 for predicting no change", "least_change_taken_as_resolved": "0.45 eV"}}}, "warnings": ["Nothing tests how far the two crystals would react in time, or whether this interface could be grown. Other faces, endings or oxygen contents can give very different values."], "caution": "Some of these results are doubtful; see the notes after them.", "substrate": {"formula": "Ni2Si", "space_group": "Pnma", "lattice_lengths_A": [4.913, 3.698, 6.996], "face": "(100)", "cells_in_the_ending": 1, "outer_planes_before_relaxing": "Ni, Ni at 0.4 Å, NiSi at 1.1 Å, NiSi at 1.7 Å", "on_the_relaxed_bare_face": "each element's outermost atom lies at a depth of 0.0 Å for Ni and 0.8 Å for Si", "bare_work_function_eV": 4.58}, "film": {"formula": "Fe2B", "space_group": "I4/mcm", "lattice_lengths_A": [5.081, 5.081, 4.226], "face": "(001)", "cells_in_the_ending": 1, "outer_planes_before_relaxing": "B₂, Fe₄ at 1.1 Å, B₂ at 2.1 Å", "on_the_relaxed_bare_face": "each element's outermost atom lies at a depth of 0.0 Å for B and 0.7 Å for Fe", "note": "The lattice lengths are the unstrained crystal's, and the bare levels the strained film's.", "bare_work_function_eV": 5.44}, "fit": "2 cells of Fe₂B(001) on 2 of Ni₂Si(100), with [110] along [001], in 51.7 Å² and 132 atoms; the film is strained by +2.9% and −2.6% in the plane and −0.2% along its normal", "values": {"work_of_separation_J_per_m2": 3.94, "shortest_distance_across_A": 2.04, "contact_potential_eV": 0.86}, "standard_errors": {"work_of_separation_J_per_m2": 0.12, "contact_potential_eV": 0.47, "shortest_distance_across_A": 0.13}, "definitions": {"work_of_separation_J_per_m2": "The energy to part the interface into two relaxed slabs, with the film still strained.", "shortest_distance_across_A": "The shortest distance between an atom of the substrate and one of the film.", "contact_potential_eV": "The film's work function less the substrate's, on the bare faces that join.", "standard_errors": "Rough allowances for tied endings, a field in a slab, charge in r²SCAN's bands or a semimetal's gap on the k-mesh. They aren't statistical, and leave out the method's own error."}, "search": ["the learned potential PET-MAD, with D3's dispersion, relaxed 72 placings of 9 pairs of endings, and has a work of separation of 5.41 J/m² for this one", "Ni₂Si ends, before relaxing and in one cell of its face, in Ni, Ni at 0.4 Å, NiSi at 1.1 Å, NiSi at 1.7 Å", "Fe₂B ends, before relaxing and in one cell of its face, in B₂, Fe₄ at 1.1 Å, B₂ at 2.1 Å", "the potential has no spin, and was given Cr in place of Fe", "in the search, ferromagnetic Fe₂B kept its bulk's structure throughout"], "other_endings": ["in the same DFT with Ni₂Si ending in Ni, NiSi at 0.7 Å, NiSi at 1.3 Å, Ni at 2.0 Å, which ranks 0.21 J/m² behind: contact potential +0.60 eV and work of separation 3.64 J/m², with a bare work function of 4.84 eV for Ni₂Si and B–Ni nearest across (its joined cell's furthest atom, of Ni, moved 1.68 Å; less sure, for a rearranged joined cell)", "in the same DFT with Ni₂Si ending in Ni, NiSi at 0.7 Å, NiSi at 1.3 Å, Ni at 2.0 Å and Fe₂B ending in Fe₄, B₂ at 1.1 Å, Fe₄ at 2.1 Å, which ranks 0.42 J/m² behind: contact potential −0.07 eV and work of separation 4.17 J/m², with a bare work function of 4.84 eV for Ni₂Si, a bare work function of 4.76 eV for Fe₂B and Fe–Si nearest across (its joined cell's furthest atom, of Si, moved 0.55 Å)", "another pair of endings ties with the first, in this ranking or in the potential's alone, so its values could have come first"], "bonding": "shortest distance across 2.04 Å (B–Ni, the film's atom first); contacts within 1.17 times their covalent radii and 0.7 Å of both atoms' shortest: B–Ni 23.2 per nm² at 2.04–2.37 Å, B–Si 3.9 per nm² at 2.26 Å, Fe–Ni 27.1 per nm² at 2.33–2.74 Å, Fe–Si 7.7 per nm² at 2.35–2.75 Å", "structure": {"cell_A": [[0.0, 6.996, 0.0], [-7.396, 0.0, 0.0], [0.0, 0.0, 38.4]], "symbols": "Ni Si Si Ni Ni Ni Ni Si Si Ni Ni Ni Ni Si Si Ni Ni Ni Ni Si Si Ni Ni Ni Ni Si Si Ni Ni Ni Ni Si Si Ni Ni Ni Ni Si Si Ni Ni Ni Ni Si Si Ni Ni Ni Ni Si Si Ni Ni Ni Ni Si Si Ni Ni Ni Fe Fe Fe Fe B B Fe Fe Fe Fe B B Fe Fe Fe Fe B B Fe Fe Fe Fe B B Fe Fe Fe Fe B B Fe Fe Fe Fe B B Fe Fe Fe Fe B B Fe Fe Fe Fe B B Fe Fe Fe Fe B B Fe Fe Fe Fe B B Fe Fe Fe Fe B B Fe Fe Fe Fe B B", "substrate_atoms": 60, "positions_from_the_learned_potential_A": [[-2.77, 0.46, 7.33], [-2.77, 2.73, 7.42], [-0.92, 6.28, 7.8], [-0.92, 3.98, 7.93], [-0.92, 1.61, 8.49], [-2.77, 5.44, 8.89], [-2.77, 3.05, 9.69], [-2.77, 0.75, 9.65], [-0.92, 4.26, 10.2], [-0.92, 6.56, 10.28], [-0.93, 1.97, 10.99], [-2.77, 4.97, 11.39], [-2.77, 0.42, 11.96], [-2.77, 2.7, 12.17], [-0.92, 6.2, 12.57], [-0.92, 3.92, 12.76], [-0.9, 1.48, 13.4], [-2.78, 5.28, 13.8], [-2.77, 2.82, 14.64], [-2.77, 0.59, 14.26], [-0.95, 4.1, 15.08], [-0.97, 6.5, 15.02], [-0.5, 2.06, 16.23], [-2.77, 4.95, 16.25], [-2.77, 0.7, 16.47], [-2.77, 1.84, 18.38], [-0.94, 5.88, 17.18], [-1.49, 3.97, 18.33], [-0.36, 0.72, 18.44], [-2.77, 6.46, 18.5], [-6.47, 0.46, 7.33], [-6.47, 2.73, 7.42], [-4.62, 6.28, 7.8], [-4.62, 3.98, 7.93], [-4.62, 1.61, 8.49], [-6.47, 5.44, 8.89], [-6.47, 3.05, 9.69], [-6.47, 0.75, 9.65], [-4.62, 4.26, 10.2], [-4.62, 6.56, 10.28], [-4.62, 1.97, 10.99], [-6.47, 4.97, 11.39], [-6.47, 0.42, 11.96], [-6.47, 2.7, 12.17], [-4.62, 6.2, 12.57], [-4.62, 3.92, 12.76], [-4.65, 1.48, 13.4], [-6.47, 5.44, 13.85], [-6.47, 3.02, 14.35], [-6.47, 0.79, 14.59], [-4.59, 4.11, 15.09], [-4.58, 6.5, 15.02], [-5.04, 2.06, 16.22], [-6.47, 4.28, 16.4], [-6.47, 6.87, 16.56], [-6.47, 2.82, 18.23], [-4.61, 5.88, 17.19], [-4.05, 3.97, 18.34], [-5.19, 0.72, 18.44], [-6.47, 5.19, 18.54], [-2.77, 1.78, 31.07], [-6.47, 2.95, 31.07], [-0.31, 0.62, 31.07], [-1.54, 4.11, 31.07], [-4.62, 2.36, 30.01], [-0.92, 2.36, 30.01], [-6.47, 1.78, 28.96], [-2.77, 2.95, 28.96], [-0.31, 4.11, 28.96], [-1.54, 0.62, 28.96], [-0.92, 2.36, 27.9], [-4.62, 2.36, 27.9], [-2.77, 1.78, 26.85], [-6.47, 2.95, 26.85], [-0.31, 0.62, 26.85], [-1.54, 4.11, 26.85], [-0.92, 5.86, 25.79], [-0.92, 2.36, 25.79], [-6.47, 1.78, 24.74], [-2.77, 2.95, 24.74], [-0.31, 4.11, 24.74], [-1.54, 0.62, 24.74], [-0.92, 2.36, 23.68], [-0.92, 5.86, 23.68], [-2.77, 1.78, 22.63], [-6.47, 2.95, 22.63], [-0.31, 0.62, 22.63], [-1.54, 4.11, 22.63], [-0.92, 5.86, 21.57], [-0.92, 2.36, 21.57], [-6.47, 1.78, 20.52], [-2.77, 2.95, 20.52], [-0.31, 4.11, 20.52], [-1.54, 0.62, 20.52], [-0.92, 2.36, 19.46], [-0.92, 5.86, 19.46], [-6.47, 5.28, 31.07], [-2.77, 6.44, 31.07], [-4.01, 4.11, 31.07], [-5.24, 0.62, 31.07], [-0.92, 5.86, 30.01], [-4.62, 5.86, 30.01], [-2.77, 5.28, 28.96], [-6.47, 6.44, 28.96], [-4.01, 0.62, 28.96], [-5.24, 4.11, 28.96], [-4.62, 5.86, 27.9], [-0.92, 5.86, 27.9], [-6.47, 5.28, 26.85], [-2.77, 6.44, 26.85], [-4.01, 4.11, 26.85], [-5.24, 0.62, 26.85], [-4.62, 2.36, 25.79], [-4.62, 5.86, 25.79], [-2.77, 5.28, 24.74], [-6.47, 6.44, 24.74], [-4.01, 0.62, 24.74], [-5.24, 4.11, 24.74], [-4.62, 5.86, 23.68], [-4.62, 2.36, 23.68], [-6.47, 5.28, 22.63], [-2.77, 6.44, 22.63], [-4.01, 4.11, 22.63], [-5.24, 0.62, 22.63], [-4.62, 2.36, 21.57], [-4.62, 5.86, 21.57], [-2.77, 5.28, 20.52], [-6.47, 6.44, 20.52], [-4.01, 0.62, 20.52], [-5.24, 4.11, 20.52], [-4.62, 5.86, 19.46], [-4.62, 2.36, 19.46]], "relaxed_positions_A": [[-2.77, 0.46, 7.33], [-2.77, 2.73, 7.42], [-0.92, 6.28, 7.8], [-0.92, 3.98, 7.93], [-0.92, 1.61, 8.49], [-2.77, 5.44, 8.89], [-2.77, 3.05, 9.69], [-2.77, 0.75, 9.65], [-0.92, 4.26, 10.2], [-0.92, 6.56, 10.28], [-0.93, 1.97, 10.99], [-2.77, 4.97, 11.39], [-2.77, 0.42, 11.96], [-2.77, 2.7, 12.17], [-0.92, 6.2, 12.57], [-0.92, 3.92, 12.76], [-0.9, 1.45, 13.42], [-2.77, 5.35, 13.82], [-2.77, 2.87, 14.58], [-2.77, 0.64, 14.36], [-0.95, 4.12, 15.08], [-0.96, 6.5, 15.06], [-0.55, 2.06, 16.16], [-2.77, 4.93, 16.29], [-2.78, 0.65, 16.56], [-2.77, 1.85, 18.42], [-0.93, 5.87, 17.24], [-1.44, 3.88, 18.31], [-0.45, 0.8, 18.43], [-2.77, 6.4, 18.56], [-6.47, 0.46, 7.33], [-6.47, 2.73, 7.42], [-4.62, 6.28, 7.8], [-4.62, 3.98, 7.93], [-4.62, 1.61, 8.49], [-6.47, 5.44, 8.89], [-6.47, 3.05, 9.69], [-6.47, 0.75, 9.65], [-4.62, 4.26, 10.2], [-4.62, 6.56, 10.28], [-4.62, 1.97, 10.99], [-6.47, 4.97, 11.39], [-6.47, 0.42, 11.96], [-6.47, 2.7, 12.17], [-4.62, 6.2, 12.57], [-4.62, 3.92, 12.76], [-4.65, 1.45, 13.42], [-6.47, 5.47, 13.85], [-6.47, 3.03, 14.34], [-6.47, 0.81, 14.65], [-4.6, 4.12, 15.08], [-4.59, 6.5, 15.06], [-5.0, 2.06, 16.16], [-6.47, 4.32, 16.4], [-6.47, 6.91, 16.63], [-6.47, 2.74, 18.08], [-4.61, 5.87, 17.24], [-4.11, 3.89, 18.31], [-5.09, 0.8, 18.42], [-6.47, 5.18, 18.58], [-2.77, 1.78, 31.06], [-6.47, 2.94, 31.06], [-0.31, 0.61, 31.06], [-1.54, 4.11, 31.06], [-4.62, 2.36, 30.01], [-0.92, 2.36, 30.01], [-6.47, 1.78, 28.95], [-2.77, 2.94, 28.95], [-0.31, 4.11, 28.95], [-1.54, 0.61, 28.95], [-0.92, 2.36, 27.9], [-4.62, 2.36, 27.9], [-2.77, 1.78, 26.84], [-6.47, 2.94, 26.84], [-0.31, 0.61, 26.84], [-1.54, 4.11, 26.84], [-0.92, 5.86, 25.79], [-0.92, 2.36, 25.79], [-6.47, 1.78, 24.73], [-2.77, 2.94, 24.73], [-0.31, 4.11, 24.73], [-1.54, 0.61, 24.73], [-0.92, 2.36, 23.69], [-0.92, 5.86, 23.68], [-2.77, 1.8, 22.63], [-6.47, 2.92, 22.61], [-0.3, 0.61, 22.62], [-1.55, 4.11, 22.63], [-0.92, 5.86, 21.58], [-0.93, 2.36, 21.55], [-6.47, 1.84, 20.46], [-2.77, 2.93, 20.51], [-0.3, 4.12, 20.54], [-1.57, 0.59, 20.56], [-0.93, 2.38, 19.63], [-0.91, 5.85, 19.53], [-6.47, 5.28, 31.06], [-2.77, 6.44, 31.06], [-4.01, 4.11, 31.06], [-5.24, 0.61, 31.06], [-0.92, 5.86, 30.01], [-4.62, 5.86, 30.01], [-2.77, 5.28, 28.95], [-6.47, 6.44, 28.95], [-4.01, 0.61, 28.95], [-5.24, 4.11, 28.95], [-4.62, 5.86, 27.9], [-0.92, 5.86, 27.9], [-6.47, 5.28, 26.84], [-2.77, 6.44, 26.84], [-4.01, 4.11, 26.84], [-5.24, 0.61, 26.84], [-4.62, 2.36, 25.79], [-4.62, 5.86, 25.79], [-2.77, 5.28, 24.73], [-6.47, 6.44, 24.73], [-4.01, 0.61, 24.73], [-5.24, 4.11, 24.73], [-4.62, 5.86, 23.68], [-4.62, 2.36, 23.69], [-6.47, 5.28, 22.62], [-2.77, 6.43, 22.63], [-4.0, 4.11, 22.63], [-5.24, 0.61, 22.62], [-4.62, 2.36, 21.55], [-4.62, 5.86, 21.58], [-2.77, 5.22, 20.57], [-6.47, 6.51, 20.54], [-3.97, 0.59, 20.56], [-5.25, 4.12, 20.54], [-4.63, 5.85, 19.53], [-4.61, 2.38, 19.63]], "largest_force_eV_per_A": 0.07}, "notes_on_the_results": {"warnings": ["The joined cell has rearranged, moving an atom of Si in Ni₂Si by 1.6 Å, and another search could end elsewhere."]}, "run_times": ["structure search with the learned potential PET-MAD and D3 (132 atoms): 416 s on 16 vCPUs (AMD EPYC).", "r²SCAN+rVV10 relaxation of a slab in our DFT code, 7 runs (60 to 132 atoms): 65 to 4,536 s each on 16 vCPUs (AMD EPYC, Intel Xeon).", "r²SCAN+rVV10 single point of a slab in our DFT code, 3 runs (132 atoms): 564 to 1,191 s each on 60 vCPUs (AMD EPYC, Intel Xeon).", "r²SCAN+rVV10 single point of a slab in our DFT code, 4 runs (60 to 72 atoms): 77 to 498 s each on 16 vCPUs (Intel Xeon)."]}